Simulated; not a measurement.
{"formula": "CuFeCm2O6", "space_group": "P2_1/c", "property": "magnetic ground state among collinear orders", "method": {"name": "r²SCAN+U (U = 2.5 eV on Fe)", "program": "dft", "known_error": "On oxides and halides with a U in our tests, it told rightly whether a magnet has a net moment or is an antiferromagnet in 158 of 184, missed measured ordered moments by 0.3 μB on average, and gave an order to 10 of 11 that really have none."}, "notes": ["The moments are spins alone, and a site's is that within a sphere whose radius is about 0.4 of its atom's shortest bond.", "A label such as O1 counts that element's sites, in the structure's order.", "The values with spin–orbit coupling rest on a further run, with no atom moved and the spins started along c. All the others leave it out.", "Nearly all the compounds of Cm from which the hull is built are copies of like elements' compounds, so a missing competing phase is likelier than usual.", "r²SCAN binds monovalent Cu in oxides too weakly against divalent Cu and the metal, by about 0.1 eV for each Cu atom in our test against measurement. So it makes Cu₂O unstable against CuO and Cu, though the real one is stable.", "With spin–orbit coupling a gap in r²SCAN+U is usually too narrow, so it needn't be nearer the real one than the gap without."], "caution": "Some of these results are doubtful; see the notes after them.", "values": {"magnetic_order": "ferrimagnetic", "kind_of_order_is_decided_in_this_method": true, "net_moment_μB_per_formula_unit": 3.0, "magnetisation_T": 0.3, "site_moments_μB": {"Cu": -0.9, "Fe": 3.79, "Cm": [6.37, -6.37], "O1": -0.04, "O2": -0.03, "O3": -0.04}, "with_spin_orbit": {"sizes_of_spin_moments_μB": {"Cu": 0.89, "Fe": 3.79, "Cm": 6.19}, "net_spin_moment_μB_per_formula_unit": 3.0}, "without_it_on_the_same_k_points": {"sizes_of_spin_moments_μB": {"Cu": 0.89, "Fe": 3.79, "Cm": 6.38}, "net_spin_moment_μB_per_formula_unit": 3.0}, "list_of_orders": [{"order": "the ground state's order (spins opposed in half of the Cm–Fe pairs at 3.14 Å, all of the Cm–Cm pairs at 3.78 Å, all at 3.89 Å and none at 5.18 Å)", "energy_meV_per_magnetic_atom": -5.3}, {"order": "spins opposed in half of the Cm–Fe pairs at 3.14 Å, all of the Cm–Cm pairs at 3.78 Å, none at 3.89 Å and all at 5.18 Å", "energy_meV_per_magnetic_atom": -2.9}, {"order": "spins opposed in 1/4 of the Cm–Fe pairs at 3.14 Å, half of the Cm–Cm pairs at 3.78 Å, half at 3.89 Å and half at 5.18 Å", "energy_meV_per_magnetic_atom": -2.8}, {"order": "parallel spins on Fe and Cm with Cu opposed", "energy_meV_per_magnetic_atom": 0}, {"order": "Cm opposed to Fe (spins opposed in all of the Cm–Fe pairs at 3.14 Å, none of the Cm–Cm pairs at 3.78 Å, none at 3.89 Å and none at 5.18 Å)", "energy_meV_per_magnetic_atom": 2.9}]}, "structure": {"cell": {"a": 5.387, "b": 5.57, "c": 9.402, "beta": 125.13}, "sites": [["Cu", "2a", 0, 0, 0], ["Fe", "2d", 0.5, 0, 0.5], ["Cm", "4e", 0.2636, 0.0565, 0.7497], ["O", "4e", 0.1623, 0.0228, 0.2506], ["O", "4e", 0.2524, 0.7046, 0.0464], ["O", "4e", 0.3431, 0.2071, 0.0471]], "relaxed_in": "r²SCAN+U (U = 2.5 eV on Fe)", "starting_structure": "a guess, made by putting other elements into another crystal's structure, with its cell estimated from like compounds, by learned potentials and a fit to DFT's volumes"}, "ground_state": {"method": "r²SCAN+U", "program": "dft", "energy_above_hull_meV_per_atom": 13}, "notes_on_the_results": {"notes": ["By their coarse meshes of k-points, the list's energies can be several meV off.", "Spins are opposed in half of the Cm–Cu pairs at 3.13 Å and in half of the Cm–Fe pairs at 3.13 Å. The pairs that O bridges at over 140° are Cu–O–Fe at 3.84 Å (151°) and 3.87 Å (151°), all opposed; and Cm–O–Cm at 5.17 Å (160°), all parallel.", "This is the lowest state found from 51 collinear starts. The list's distances and energies, per Cu or Fe or Cm atom, are from rougher runs with fewer k-points, on the structure relaxed from parallel spins. With the two compared states relaxed and with the full k-points, this state lies 5.7 meV per Cu or Fe or Cm atom below the state whose large Fe and Cm spins are parallel. The list leaves out further states, from −1.6 up.", "The crystal has moments on Cu, which has no U, and in our tests on such compounds the gap in r²SCAN+U was typically a third of HSE06's."]}}